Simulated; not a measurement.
{"kind": "the pinning of a ferroelectric domain wall by a point defect", "material": "GaN", "phase": "wurtzite (P6₃mc), whose non-polar parent has flat hexagonal layers. That phase is assumed, and needn't be the stable one, nor switch in practice", "condition": "on its own relaxed lattice", "wall": "180° wall on (21-30), an IDB* with a kink every 2½ cells, whose step moves those kinks", "defect": "La in place of Ga, neutral", "site": "at (0.333, 0.667, 0) of the non-polar parent's cell", "method": "Plane-wave PAW DFT at 0 K, with no applied field and no zero-point energy, in our DFT code, whose builds are named with the runs below. The main method is r²SCAN+rVV10, on whose forces the structures were relaxed. The periodic cell has 216 sites and two walls, and is 28 Å long. Its vectors are held at the clean cell's, midway through a step. The defect repeats every 8.4 Å along the wall, one to 87 Å², and every energy is for that area. One wall was put at 8 places, 1.0 Å apart. At each, the defect began on its own site, wherever the switching had carried that, and its diffusion wasn't searched. Deep in a domain the defect lies 8.7 Å or more from either wall. Each time DFT relaxed it, the learned potential PET-MAD then relaxed 11 shaken copies, and DFT tried the lowest other forms that it found, and those from the wall's other places, if any. A wall's stated distance leaves out any slide or lean of under a fifth of a step. At its lowest place, the host's moves and any empty site count from a clean cell whose wall lies only about there, which can shift them by 0.1 Å or more. A climbing elastic band joins each place to the next. It began on the clean wall's path, and on another too where PET-MAD found a lower one from other orders of the moving rows. The values in r²SCAN, PBEsol, LDA and HSE06 are single points on the main method's structures, stretched to each one's own lattice, which tend to agree better than separate relaxations would. Our DFT code's energies are on a shifted 2×2×1 k-mesh, at a cutoff of 540 eV (510 in HSE06). Its search for lower electronic states was on for each of those points, which were closed shells, without spin.", "numerical_checks": "For 55 cases in AlN, GaN and ZnO, a cell of 1.5 or 2 times the area, with longer columns, changed 54 bindings by 0.012 eV on average (7% of their mean size, and 0.15 eV at most, though some under 0.04 eV rose by half or more), and one by 0.22 eV, or 46% (GaN's N vacancy with a charge of +3, which took another form in the wider cell). But the barrier through the defect, less the clean wall's, fell in 46 of the 47 that have one, on average by about 100% of its mean size, and in nine enough to change its sign. For three defects in PbTiO₃, at 2.25 times the area, those two changes were 27% and 87%. For six at HfO₂'s Pbca wall, at twice the area, they were 7% and 104%, and for a charged vacancy the second changed sign. At another of HfO₂'s (010) walls three bindings fell by 8 to 38%, most for a charged vacancy that had held the wall partway through a step. So barriers, and such bindings, hold only for the cell that is named. Other walls of fluorites, and the niobates, hadn't been compared so. In 16 cases VASP's bindings on the same structures differed by 4% on average. Three times as many shaken copies changed none of 15 defects in AlN, HfO₂ and PbTiO₃ by over 1 meV, but shakes can miss a lower form altogether. Only fluorites can have had such starts, and the method says if they did. ", "series": ["The 180° wall on (21-30), an IDB* with a kink every 2½ cells, whose step moves those kinks, in GaN, on its own relaxed lattice, with a defect at (0.333, 0.667, 0) of the non-polar parent's cell, in a supercell of 216 sites, changing the defect"], "lab_check": "No measured barrier or binding energy was found, nor any directly measured wall energy, so those are unchecked. The main method met five of six marks on walls' structure and gap, which were set beforehand. At GaN's (10-10) wall one domain's Ga layers lie 7.5 pm along c from the other's N layers, against a measured 8 ± 1 (7% less), and the wall expands by 4.7 pm, against 0 ± 4, which is the miss (1.7% of the planes' spacing; Labat et al., doi:10.1021/acsnano.5b03857). That plane is lower than (11-20), as is seen. The gap there is unchanged within 0.4%, where luminescence suggests a fall of 0.55% (arXiv:1607.04036). That met its mark only barely, so small changes of a gap shouldn't be trusted. In GaN with 31% Sc, the steps between facing columns are 2% larger for the metals, and 15% smaller for N, than those imaged in a film that its authors modelled at that share (arXiv:2312.08645).", "frame": "The wall lies in the xy plane, with the domain A above it and B below, and a step moves it upwards, so that B grows. From the non-polar parent, A's cations are shifted against its anions towards +x, and B's towards −x, and at a 90° wall both towards +z as well. A row is a line of atoms along x.", "meanings": "The binding energy is how far the lowest of the wall's places lies below the defect deep in the domain that it prefers. It's about zero or negative for a defect that repels the wall. The highest climb is the largest rise from any place to a later one as the wall passes, where steps beyond those calculated are taken to have the clean barrier.", "binding_energy_eV": {"r²SCAN+rVV10": 0.175, "r²SCAN": 0.158, "PBEsol": 0.184, "LDA": 0.205, "HSE06": 0.153}, "energy_deep_in_B_less_that_deep_in_A_eV": {"r²SCAN+rVV10": 0.0, "r²SCAN": 0.0, "PBEsol": 0.0, "LDA": 0.0, "HSE06": 0.0}, "clean_wall's_barrier_eV": {"r²SCAN+rVV10": 1.138, "r²SCAN": 1.135, "PBEsol": 1.095, "LDA": 1.146, "HSE06": 1.137}, "barrier_of_the_step_through_the_defect_upwards_and_downwards_eV": {"r²SCAN+rVV10": [0.806, 0.833], "r²SCAN": [0.815, 0.843], "PBEsol": [0.77, 0.793], "LDA": [0.802, 0.825], "HSE06": [0.827, 0.855]}, "highest_climb_to_pass_the_defect_upwards_and_downwards_eV": {"r²SCAN+rVV10": [1.434, 1.341], "r²SCAN": [1.41, 1.327], "PBEsol": [1.388, 1.278], "LDA": [1.468, 1.351], "HSE06": [1.412, 1.325]}, "agreement": "The methods agree on the sign of the defect's binding energy to the wall, and span 25% of the largest value. The methods agree on the sign of the barrier of the step through the defect, as the mean of its two directions, less the clean wall's, and span 11% of the largest value. The methods agree on the sign of the highest climb to pass the defect, in the harder direction, less the clean wall's barrier, and span 14% of the largest value.", "as_the_wall_passes": {"states": ["defect deep in A", "wall 3.5 Å below the defect", "top of band 1", "wall 2.4 Å below the defect", "top of band 2", "wall 1.4 Å below the defect", "top of band 3", "wall 0.3 Å below the defect", "top of band 4", "wall 0.7 Å above the defect", "top of band 5", "wall 1.7 Å above the defect", "top of band 6", "wall 2.8 Å above the defect", "top of band 7", "wall 3.8 Å above the defect", "defect deep in B"], "energies_eV": {"r²SCAN+rVV10": [0.0, -0.077, 1.102, 0.09, 1.166, -0.175, 0.957, -0.11, 0.696, -0.138, 1.24, 0.122, 1.26, 0.116, 1.155, -0.039, 0.0], "r²SCAN": [0.0, -0.076, 1.094, 0.086, 1.169, -0.158, 0.971, -0.092, 0.724, -0.119, 1.235, 0.12, 1.253, 0.113, 1.145, -0.04, 0.0], "PBEsol": [0.0, -0.066, 1.065, 0.082, 1.09, -0.184, 0.906, -0.129, 0.641, -0.151, 1.183, 0.112, 1.205, 0.104, 1.112, -0.034, 0.0], "LDA": [0.0, -0.072, 1.116, 0.089, 1.139, -0.205, 0.935, -0.147, 0.655, -0.17, 1.247, 0.121, 1.263, 0.113, 1.165, -0.037, 0.0], "HSE06": [0.0, -0.07, 1.097, 0.083, 1.171, -0.154, 0.98, -0.086, 0.741, -0.114, 1.231, 0.12, 1.258, 0.108, 1.147, -0.036, 0.0]}}, "in_r²SCAN+rVV10": {"clean_wall_energy_mJ_per_m2": 390, "single_domain": {"lattice_Å": {"a": 3.177, "c": 5.174}, "change_of_polarisation_as_the_wall_passes_by_Berry_phases_µC_per_cm2": 268.4}, "deep_in_A": {"La in place of Ga": {"distances_to_the_nearest_counter_ions_Å": [2.29, 2.29, 2.3, 2.32, 3.1], "Bader_charge": 1.85}, "furthest_move_of_a_host_atom": "N, by 0.39 Å"}, "deep_in_B": {"La in place of Ga": {"distances_to_the_nearest_counter_ions_Å": [2.29, 2.29, 2.3, 2.32, 3.1], "Bader_charge": 1.85}, "furthest_move_of_a_host_atom": "N, by 0.39 Å"}, "at_the_lowest_of_the_wall's_places": {"La in place of Ga": {"distances_to_the_nearest_counter_ions_Å": [2.28, 2.28, 2.29, 2.43, 2.84], "Bader_charge": 1.86}, "furthest_move_of_a_host_atom": "N, by 0.42 Å"}}, "from_the_last_filled_level_to_the_first_empty_one_on_the_k-mesh_deep_in_A_deep_in_B_and_at_the_lowest_place_eV": {"r²SCAN+rVV10": [3.35, 3.35, 3.17], "HSE06": [4.22, 4.22, 4.07], "with_the_walls_and_no_defect": {"r²SCAN+rVV10": 3.39, "HSE06": 4.23}}, "structure_in_r²SCAN+rVV10": {"about": "The atoms within 3.9 Å of the defect at the lowest of the wall's places, in Å from it.", "atoms": ["La 0.000 0.000 0.000", "N 0.336 -0.658 -2.159", "N -0.493 -1.410 1.728", "N -0.478 2.193 0.443", "N 2.433 0.001 -0.034", "N -2.835 0.045 0.082", "Ga 2.253 -0.601 -1.866", "Ga -2.390 -1.236 1.531", "Ga -2.378 1.942 0.408", "Ga 0.266 -3.046 1.152", "Ga 0.276 2.461 2.175", "Ga -0.396 -2.368 -2.264", "Ga 0.263 3.158 -1.006", "Ga 0.265 -0.626 3.271", "Ga -0.405 0.649 -3.283", "Ga 2.891 -1.180 1.401", "Ga 2.898 1.814 0.344", "Ga -2.988 -0.572 -1.805", "N -0.324 -3.461 -0.658", "N -0.370 1.200 3.515", "N 0.202 2.429 -2.837", "N 2.215 -2.979 1.078", "N 2.227 2.410 2.098", "N 2.218 -0.589 3.150"]}, "run_times": ["r²SCAN+rVV10 relaxation of the unit cell in our DFT code, with starts or steps proposed by the learned potential PET-MAD, and its Berry phases (4 atoms): 25 s on 8 vCPUs (AMD EPYC).", "r²SCAN+rVV10 relaxations and elastic bands of a clean wall in our DFT code, with starts or steps proposed by the learned potential PET-MAD (108 atoms): 1,706 s on 8 vCPUs (AMD EPYC).", "r²SCAN+rVV10 single points in our DFT code, with a search for lower electronic states (108 atoms): 219 s on 8 vCPUs (AMD EPYC).", "r²SCAN+rVV10 relaxations and elastic bands of the clean wall in the defect's cell, in our DFT code, with starts or steps proposed by the learned potential PET-MAD (216 atoms): 3,558 s on 32 vCPUs (AMD EPYC).", "r²SCAN+rVV10 relaxations of the defect with the wall at one place, in our DFT code, with starts or steps proposed by the learned potential PET-MAD, 10 runs (216 atoms): 217 to 431 s each on 16 vCPUs (AMD EPYC, Intel Xeon).", "r²SCAN+rVV10 relaxations in our DFT code, where the defect's forms at the wall's places differed, from each other's (216 atoms): 1,252 s on 16 vCPUs (AMD EPYC).", "r²SCAN+rVV10 elastic bands of one step of the wall, in our DFT code, with starts or steps proposed by the learned potential PET-MAD, 7 runs (216 atoms): 1,144 to 2,949 s each on 16 vCPUs (AMD EPYC, Intel Xeon).", "r²SCAN+rVV10 single points in our DFT code, with a search for lower electronic states, 2 runs (216 atoms): 608 to 979 s each on 16 vCPUs (AMD EPYC).", "r²SCAN relaxation of the unit cell in our DFT code, with starts or steps proposed by the learned potential PET-MAD, and its Berry phases (4 atoms): 25 s on 8 vCPUs (AMD EPYC).", "r²SCAN single points in our DFT code, with a search for lower electronic states, 2 runs (216 atoms): 405 to 1,038 s each on 16 vCPUs (AMD EPYC, Intel Xeon).", "PBEsol relaxation of the unit cell in our DFT code, with starts or steps proposed by the learned potential PET-MAD, and its Berry phases (4 atoms): 22 s on 8 vCPUs (AMD EPYC).", "PBEsol single points in our DFT code, with a search for lower electronic states, 2 runs (216 atoms): 394 to 1,497 s each on 16 vCPUs (AMD EPYC, Intel Xeon).", "LDA relaxation of the unit cell in our DFT code, with starts or steps proposed by the learned potential PET-MAD, and its Berry phases (4 atoms): 28 s on 8 vCPUs (AMD EPYC).", "LDA single points in our DFT code, with a search for lower electronic states, 2 runs (216 atoms): 319 to 1,311 s each on 16 vCPUs (AMD EPYC, Intel Xeon).", "HSE06 relaxation of the unit cell in our DFT code, with starts or steps proposed by the learned potential PET-MAD (4 atoms): 28 s on 8 vCPUs (AMD EPYC).", "HSE06 single points in our DFT code, with a search for lower electronic states (216 atoms): 190 s on one H200.", "HSE06 single points in our DFT code, with a search for lower electronic states (216 atoms): 393 s on one H100."]}